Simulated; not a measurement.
{"formula": "Sr2Au3Al6", "space_group": "P-62m", "property": "plasma frequency and Fermi velocity", "method": {"name": "r²SCAN", "program": "The DFT code and BoltzTraP2 26.3.1", "known_error": "In our tests on 28 metals, its plasma frequencies missed the measured ones by 13% in the median and were mostly too high, most of all in the magnets Fe and FeSn, at 1.7 and 2.6 times the measured."}, "notes": ["BoltzTraP2 interpolated the bands from 228 irreducible k-points. The sums over the Fermi surface are at 300 K, without spin–orbit coupling. The plasma frequency is Drude's, unscreened. All electrons are taken to have one mean free path λ, which isn't calculated. Correlations that make electrons heavier are left out."], "values": {"plasma_frequency_eV": 3.77, "rms_fermi_velocity_1e5_m_per_s": 5.64, "resistivity_times_mean_free_path_1e-16_ohm_m2": 21.2, "lowest_plasma_frequency_eV": 3.2, "highest_plasma_frequency_eV": 4.71, "resistivity_times_mean_free_path_along_best_axis_1e-16_ohm_m2": 12.7, "resistivity_times_mean_free_path_along_worst_axis_1e-16_ohm_m2": 31.8}, "structure": {"cell": {"a": 7.98, "c": 4.258}, "sites": [["Sr", "2c", "1/3", "2/3", 0], ["Au", "3g", 0.3687, 0, 0.5], ["Al", "3f", 0.1902, 0, 0], ["Al", "3g", 0.7013, 0, 0.5]], "relaxed_in": "r²SCAN", "starting_structure": "a calculated one from the Alexandria database"}, "ground_state": {"method": "r²SCAN", "program": "dft", "energy_above_hull_meV_per_atom": 32, "magnetic_order": "none"}, "notes_on_the_results": {"notes": ["The plasma frequency is 3.20 eV in the ab plane and 4.71 along c, with a root mean square of 3.77. On their own k-mesh, these sums have 0.37 states per eV and atom at the Fermi level.", "The resistivity times λ is 31.8 × 10⁻¹⁶ Ω m² in the ab plane and 12.7 along c, with a harmonic mean of 21.2."]}, "run_times": {"this_property": ["r²SCAN single point with band energies (11 atoms, 225 k-points, bands at 42 k-points): 13 s on 4 vCPUs (AMD EPYC).", "r²SCAN single point with band energies, 4 runs (11 atoms, 225 k-points): from 10 s (bands at 108 k-points) to 20 s (bands at 320 k-points) on 16 vCPUs (AMD EPYC), summing to 61 s.", "BoltzTraP2, band interpolation and Boltzmann transport, 3 runs (11 atoms, 7 bands): from 7 s (42 irreducible k-points) to 8 s (228 irreducible k-points) on 4 vCPUs (Intel Xeon), summing to 23 s.", "Together these used 19 vCPU-minutes."]}}